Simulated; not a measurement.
{"formula": "Li3AsO4·8H2O", "space_group": "P1", "property": "spin–orbit splittings at the band edges", "method": {"name": "r²SCAN with spin–orbit coupling", "program": "dft", "known_error": "In our tests on 11 semiconductors with no atom heavier than tellurium, r²SCAN's split-off energies were typically 5% under the measured ones (in Carrier and Wei, arXiv:cond-mat/0403409), while its gaps are usually too narrow, and its spin splittings have had only one test against measurement (Sakano et al., arXiv:1205.3005)."}, "notes": ["The bands, and so the gap, were made self-consistent with spin–orbit coupling, with no atom moved.", "Coordinates of k are in the reciprocal axes of the conventional cell.", "The remaining notes are on the crystal's structure and ground state.", "The gap in r²SCAN+rVV10 is typically 20 to 30% too narrow, by our tests."], "values": {"r²SCAN_gap_without_the_coupling_eV": 5.21, "r²SCAN_gap_with_the_coupling_eV": 5.21, "valence_top_at": "zone-boundary point k = (0.5, 0.5, 0)", "conduction_bottom_at": "Γ", "valence_spin_splitting_meV": 0, "valence_spin_splitting_coefficient_α_eV_Å": "under 0.05", "conduction_spin_splitting_meV": 0, "conduction_spin_splitting_coefficient_α_eV_Å": "under 0.05"}, "structure": {"cell": {"a": 5.854, "b": 6.433, "c": 7.211, "alpha": 88.74, "beta": 89.5, "gamma": 89}, "sites": [["Li", "1a", 0, 0, 0], ["Li", "1a", 0.0887, 0.6158, 0.4812], ["Li", "1a", 0.5014, 0.1078, 0.77], ["H", "1a", 0.0382, 0.5798, 0.8375], ["H", "1a", 0.0477, 0.0007, 0.3847], ["H", "1a", 0.1162, 0.0331, 0.6745], ["H", "1a", 0.1201, 0.2531, 0.7655], ["H", "1a", 0.2482, 0.2021, 0.2174], ["H", "1a", 0.2496, 0.6772, 0.0553], ["H", "1a", 0.4997, 0.4813, 0.6496], ["H", "1a", 0.502, 0.8387, 0.4994], ["H", "1a", 0.5384, 0.4835, 0.8709], ["H", "1a", 0.5421, 0.0737, 0.4308], ["H", "1a", 0.6124, 0.0902, 0.0879], ["H", "1a", 0.615, 0.8553, 0.0226], ["H", "1a", 0.8476, 0.4641, 0.7307], ["H", "1a", 0.8478, 0.9277, 0.5138], ["H", "1a", 0.9955, 0.292, 0.2434], ["H", "1a", 0.9972, 0.6393, 0.1327], ["As", "1a", 0.5821, 0.4925, 0.271], ["O", "1a", 0.0118, 0.4981, 0.725], ["O", "1a", 0.0152, 0.9113, 0.4954], ["O", "1a", 0.0847, 0.7127, 0.0335], ["O", "1a", 0.0836, 0.1666, 0.2046], ["O", "1a", 0.1668, 0.106, 0.7869], ["O", "1a", 0.4207, 0.5958, 0.4434], ["O", "1a", 0.5175, 0.2378, 0.2533], ["O", "1a", 0.5195, 0.6176, 0.0678], ["O", "1a", 0.5661, 0.9734, 0.5367], ["O", "1a", 0.5679, 0.4033, 0.7564], ["O", "1a", 0.6651, -0.0023, 0.9859], ["O", "1a", 0.865, 0.5107, 0.3108]], "relaxed_in": "r²SCAN+rVV10", "starting_structure": "a guess, made by putting other elements into another crystal's structure, and relaxing or resizing it with learned potentials"}, "ground_state": {"method": "r²SCAN+rVV10", "program": "dft", "energy_above_hull_meV_per_atom": 0, "magnetic_order": "none"}, "notes_on_the_results": {"notes": ["Without the coupling, the valence edge at the zone-boundary point k = (0.5, 0.5, 0) has three levels within 144 meV. With it, the second pair of levels there lies 56 meV lower than the first, and the third 145 meV lower. The closest fit to one threefold level has a split-off energy of 13 meV. That doesn't count as a value, since unrelated levels can fit so small an energy by chance.", "Without the coupling, the conduction edge isn't a threefold level that lies clear of the other bands, so it gets no split-off energy.", "Spins at the valence edge: the band's two branches lie within 1 meV of each other. Near the zone-boundary point k = (0.5, 0.5, 0) they have no splitting that is linear in k, or one with a coefficient under 0.05 eV Å. The fit gives about 0.024, which is too small to be resolved here.", "Spins at the conduction edge: the band's two branches lie within 1 meV of each other. Near Γ they have no splitting that is linear in k, or one with a coefficient under 0.05 eV Å."]}, "run_times": {"this_property": ["r²SCAN single point, 2 runs (32 atoms): 5 s (36 k-points) and 26 s (144 k-points) on 16 vCPUs.", "r²SCAN single point with band energies, 2 runs (32 atoms, 36 k-points): 9 s (bands at 29 k-points) and 13 s (bands at 129 k-points) on 16 vCPUs.", "r²SCAN+SOC single point with band energies (32 atoms, 36 k-points, with a search for the band edges over many further k-points): 64 s on 16 vCPUs (Intel Xeon).", "Together these used 31 vCPU-minutes."]}}